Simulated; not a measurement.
{"formula": "K2Si4O9", "space_group": "P6_3/m", "property": "relaxed structure and ground state", "method": {"name": "MS2", "program": "VASP 6.6.1", "in_general": "The crystal is relaxed with density functional theory in VASP, a plane-wave PAW code, using MS2, a meta-GGA functional, with spin. DFT starts from a learned potential's guess (PET-MAD or PET-OMat) where that lies near the starting structure, and from the starting structure too where the guess goes far. A few collinear magnetic orders are tried wherever a moment survives, and the relaxation keeps the starting symmetry unless such an order lowers it. All this is at 0 K, for perfectly ordered crystals, without zero-point energy, spin–orbit coupling, a Hubbard U or long-range dispersion forces. VASP gives the energies, forces and stresses, and our own optimiser moves the atoms and the cell, with the stress corrected for the finite cutoff. In our tests, runs on one structure settled in states up to 0.17 eV per atom apart, and volumes were up to 8% too small."}, "values": {"volume_Å3_per_atom": 12.02, "density_g_per_cm3": 3.08, "formation_energy_eV_per_atom": -2.679, "band_gap_eV": 5.3, "least_direct_gap_eV": 5.61, "magnetic_order": "none"}, "structure": {"cell": {"a": 6.61, "c": 9.531}, "sites": [["K", "4f", "1/3", "2/3", 0.057], ["Si", "2b", 0, 0, 0], ["Si", "6h", 0.365, 0.1318, 0.25], ["O", "6h", 0.4907, 0.4187, 0.25], ["O", "12i", 0.0215, 0.7892, 0.6057]], "relaxed_in": "MS2", "starting_structure": "a measured one from the Crystallography Open Database", "before_relaxation": {"space_group": "P6_3/m", "cell": {"a": 6.612, "c": 9.51}, "sites": [["K", "4f", "1/3", "2/3", 0.0578], ["Si", "2b", 0, 0, 0], ["Si", "6h", 0.3653, 0.1319, 0.25], ["O", "6h", 0.4915, 0.4181, 0.25], ["O", "12i", 0.023, 0.7909, 0.6061]]}}, "measured": ["Measured at an unlisted temperature: a = 6.612 Å and c = 9.510 Å (Swanson and Prewitt, American Mineralogist 68, 581, 1983; COD 9000877). That crystal was made under high pressure. The relaxed volume is 0.2% larger. In the measured cell, the relaxed fractional coordinates put every atom within 0.02 Å of its measured place."], "notes_on_the_results": {"notes": ["Relaxed K₂Si₄O₉: space group P6_3/m, 30 atoms in the primitive cell, 12.02 Å³ per atom, 3.08 g/cm³", "Neighbours: K has 12 O at 2.78 to 3.30 Å. Si1 has 6 O at 1.78 Å [SiO₆ octahedron]. Si2 has 4 O (2 at 1.60, 1 at 1.65 and 1 at 1.66 Å) [SiO₄ tetrahedron, angles 103 to 119°]. O1 has 2 Si at 1.65 and 1.66 Å (134° apart) and 4 K (2 at 2.98 and 2 at 3.30 Å). O2 has 2 Si at 1.60 and 1.78 Å (141° apart) and 2 K at 2.78 and 3.00 Å. The shortest Si–Si distance is 3.05 Å, K–Si 3.41 Å and K–K 3.68 Å.", "Formation energy: −2.679 eV per atom, from bcc K (space group Im-3m), Si (space group Fd-3m) and O₂ molecules.", "Magnetism: no moments survive from a start with parallel spins.", "Band gap (MS2): 5.30 eV, indirect, from M to Γ. The least direct gap is 5.61 eV, at Γ."]}, "run_times": {"this_calculation": ["The learned potential PET-MAD, first guess at the structure, which DFT may not use (30 atoms): 11 s on 4 vCPUs (AMD EPYC).", "VASP, MS2 single point (30 atoms, 18 k-points, spin-polarised, light settings): 9.1 min on 4 vCPUs (AMD EPYC).", "VASP, MS2 single point (30 atoms, 100 k-points): 3.2 min on 16 vCPUs (AMD EPYC).", "The learned potential PET-OMat, finite-difference Hessian to precondition DFT's relaxation (30 atoms): 12 s on 4 vCPUs (Intel Xeon).", "VASP, MS2 relaxation (30 atoms, 18 k-points, 3 steps): 3.5 min on 16 vCPUs (Intel Xeon).", "VASP, MS2 single point with band energies (30 atoms, 48 k-points, bands at 84 k-points): 14 min on 16 vCPUs (AMD EPYC).", "Together these used 6.3 vCPU-hours."]}}